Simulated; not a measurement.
{"material": "amorphous Y₂Si₂O₇", "nominal_atomic_percent": {"O": 63.64, "Si": 18.18, "Y": 18.18}, "how_its_cells_were_made": "The learned potential PET-MAD-S 1.6 cooled 6 melts of about 99 atoms (starting temperature 3600 to 4300 K) at 80 to 95 K/ps, with its pressure corrected to DFT's, to 45% of their starting temperature, and then to 300 K in a few ps. VASP, in r²SCAN+rVV10 without spin, then relaxed each glass's atoms and volume at 0 K. Springs kept the hot anions from pairing. So fast a quench leaves more disorder than a real glass has, and the composition may really crystallise or unmix.", "cell": "Number 3 of 6. One cell's values scatter about the glass's.", "atoms_in_the_cell": {"O": 63, "Si": 18, "Y": 18}, "structure": {"method": "A learned potential's quench, last relaxed in r²SCAN+rVV10 by our DFT code.", "cubic_cell_side_angstrom": 10.934, "positions_angstrom": {"O": [[3.43, 1.78, 1.25], [10.36, 7.04, 2.06], [4.3, 5.18, 3.36], [10.31, 0.46, 8.15], [2.25, 7.87, 5.23], [4.42, 4.2, 5.91], [5.12, 2.46, 2.94], [10.76, 8.93, 6.57], [9.11, 4.74, 3.07], [4.71, 10.4, 8.69], [10.88, 4.49, 1.3], [0.8, 10.43, 4.25], [0.48, 2.53, 6.94], [7.76, 2.06, 3.4], [4.8, 10.84, 2.55], [5.66, 9.01, 0.86], [10.71, 6.46, 4.86], [5.17, 8.04, 9.62], [3.38, 1.47, 9.65], [2.45, 3.99, 8.9], [9.94, 1.56, 5.12], [6.49, 4.34, 4.1], [9.93, 4.22, 5.64], [4.59, 10.58, 5.46], [6.05, 3.91, 0.66], [8.53, 5.66, 0.72], [2.02, 6.38, 10.59], [5.79, 8.48, 7.21], [7.36, 4.84, 6.57], [3.28, 8.24, 7.73], [8.67, 2.52, 7.26], [1.43, 4.18, 4.49], [3.17, 1.94, 4.97], [8.43, 10.09, 6.2], [4.42, 1.69, 7.25], [8.45, 7.39, 6.55], [8.76, 10.86, 10.13], [0.38, 9.82, 9.97], [7.55, 7.01, 3.01], [7.74, 6.79, 9.5], [0.99, 9.99, 1.74], [4.82, 8.28, 3.23], [5.59, 6.51, 5.37], [10.42, 6.68, 10.03], [8.52, 8.58, 1.0], [4.37, 6.72, 0.8], [3.01, 9.04, 0.05], [9.41, 4.46, 9.43], [6.08, 1.3, 0.74], [0.33, 2.24, 10.49], [2.36, 0.15, 7.55], [9.13, 8.98, 8.54], [1.08, 1.65, 2.46], [8.45, 2.58, 0.61], [7.13, 9.62, 2.93], [5.95, 1.94, 5.3], [1.18, 5.35, 6.77], [6.9, 2.42, 9.49], [2.96, 4.49, 1.08], [9.4, 8.88, 3.68], [5.39, 4.62, 8.62], [9.82, 0.46, 2.58], [2.06, 7.04, 2.14]], "Si": [[6.42, 2.7, 3.91], [4.65, 8.84, 8.27], [5.06, 5.12, 4.79], [5.57, 9.43, 2.48], [6.91, 2.61, 0.17], [9.13, 8.82, 6.85], [2.78, 6.11, 1.06], [4.85, 1.31, 1.78], [9.96, 10.26, 9.21], [0.47, 0.16, 2.82], [0.4, 5.06, 5.35], [8.33, 8.39, 2.59], [9.77, 5.56, 1.83], [3.65, 0.64, 8.32], [4.44, 1.2, 5.61], [8.98, 5.91, 10.06], [4.37, 8.26, 0.12], [9.92, 2.7, 6.28]], "Y": [[1.7, 0.68, 0.09], [6.12, 5.66, 1.98], [0.73, 8.09, 0.37], [2.75, 3.22, 3.03], [9.29, 2.14, 9.41], [0.7, 8.12, 3.69], [6.47, 3.13, 7.42], [1.38, 7.5, 7.09], [6.47, 6.37, 7.7], [8.38, 5.87, 4.95], [2.5, 3.5, 6.79], [7.49, 9.0, 10.21], [9.8, 2.66, 2.3], [8.5, 0.02, 4.27], [0.71, 4.52, 10.11], [4.34, 8.41, 5.33], [0.6, 0.24, 6.34], [4.14, 3.63, 10.11]]}}, "density": {"method": "The volume that VASP's r²SCAN+rVV10 gave after the learned potential's quench.", "known_error": "It was 4% from the measured density (root mean square) in 45 oxide glasses and dense films.", "g_per_cm3": 3.96}, "thermal_conductivity": {"method": "Calculated by the harmonic theory of Allen and Feldman, in r²SCAN+rVV10 without spin, by our plane-wave PAW DFT code. That relaxed the cell's atoms again at its volume, to 0.003 eV/Å, and found its force constants by perturbation theory, at 500 eV and Γ. They were interpolated to 4×4×4 wavevectors, with the long-ranged forces of the Born charges. A mode's diffusivity sums its couplings to the others by the heat flux, and we gave that sum's delta function a Gaussian's standard deviation of 1.2 meV, which is four spacings of the lower half of the modes. The modes have Bose–Einstein statistics, and the structure is frozen at every temperature. Anharmonicity, the long free paths of sound waves, any electrons' heat and a film's interfaces are left out.", "known_error": "It usually reads low, and it failed its check on films. For about 55 bulk oxide glasses at room temperature, it gave a median 0.8 of the measured value, and 0.65 to 1.1 for eight in ten. About a quarter of those were measured as diffusivities, which we multiplied by our own heat capacities. For 19 oxide and nitride films the median was 0.8 too, but that range was 0.5 to 1.6, and it predicted the changes between one laboratory's films no better than assuming none. In–Zn and In–Ga–Zn oxides read 0.45 to 0.75, and no oxide of Hf or Zr could be checked. Other temperatures are nearly unchecked, and the cold values can be much lower still, as Si₃N₄'s was at 100 K.", "at_300_k_w_per_m_k": 0.751, "along_x_y_and_z_at_300_k_w_per_m_k": [0.7, 0.801, 0.754], "by_temperature_w_per_m_k": {"100 K": 0.42, "150 K": 0.558, "200 K": 0.647, "250 K": 0.708, "300 K": 0.751, "400 K": 0.809, "500 K": 0.844, "600 K": 0.866}}, "dielectric_response": {"method": "Perturbation theory in r²SCAN+rVV10 by our DFT code, on a shifted 2×2×2 mesh, with the ions' part from the harmonic modes at Γ. One soft mode can dominate that part in a cell.", "known_error": "These weren't themselves checked against measurements. In 356 oxide cells both constants were a median 2% above those of a method in VASP, whose static constant erred by about 25% against measured oxides. That one was 1.6 to 1.8 times too high for five of nine films with much La or Zr, and only 0.4 to 0.6 of the four highest measured constants, those of Nb₂O₅, SrTa₂O₆, LaLuO₃ and a bismuth borate.", "electronic_dielectric_constant": 3.12, "static_dielectric_constant": 11.1, "mean_born_charges_e": {"O": -1.97, "Si": 3.19, "Y": 3.71}}, "run_times": ["r²SCAN+rVV10 relaxation, perturbation theory with a field and Allen–Feldman sums in our DFT code (99 atoms): 470 s on 16 vCPUs (AMD EPYC)."]}